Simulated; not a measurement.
{"formula": "Ba2CuSn3", "space_group": "Fmmm", "property": "optical response and colour of a metal", "method": {"name": "r²SCAN", "program": "dft", "known_error": "In our tests on 21 metals, its reflectance near 633 nm missed the measured one by 4 percentage points in the median, but by 19 to 28 in copper, TiN and AuAl₂, and in an earlier test by 38 in VN."}, "notes": ["The spectrum is that of independent particles, without local fields or spin–orbit coupling. The free electrons' damping isn't calculated, but taken as 0.1 eV. The transitions between bands are smeared by 0.1 eV, and their lifetimes, which would smooth peaks and dips, are left out.", "A reflectance is a flat surface's at normal incidence, and the colour is that of its mirror reflection in daylight. They and ε are means over polarisations. The film is free-standing and has that mean ε, and the sunlight is AM1.5G. The sphere is far smaller than the wavelength, and a value for a range is a mean over photon energy. The dip is the lowest clear local minimum from 390 to 750 nm, and its place is only rough."], "caution": "Some of these results are doubtful; see the notes after them.", "structure": {"cell": {"a": 9.389, "b": 10.295, "c": 16.288}, "sites": [["Ba", "8f", 0.25, 0.25, 0.25], ["Ba", "8h", 0, 0.2395, 0], ["Cu", "8i", 0, 0, 0.3321], ["Sn", "8i", 0, 0, 0.1746], ["Sn", "16n", 0.2336, 0, 0.4126]], "relaxed_in": "r²SCAN", "starting_structure": "a calculated one from the Alexandria database"}, "values": {"unscreened_plasma_energy_of_free_electrons_eV": null, "polarisation_of_plasmon_and_onset": "none, as they are those of the mean ε", "lowest_plasmon_eV": null, "interband_onset_eV": null, "reflectance_percent": {"450 nm": 41, "550 nm": 44, "633 nm": 48, "650 nm": 48}, "permittivity_at_633_nm": {"ε1": 2.9, "ε2": 17}, "dip_in_reflectance": {"wavelength_nm": 460, "reflectance_percent": 41}, "interband_ε2": {"0.5 eV": 24, "0.75 eV": 17, "1 eV": 16, "1.25 eV": 15, "1.5 eV": 20, "2 eV": 17, "3 eV": 12, "5 eV": 6.2}, "colour_CIELAB": {"L*": 73, "a*": 3, "b*": 4, "C*": 4}, "sunlight_absorbed_by_an_opaque_piece_percent": 55, "daylight_through_a_10_nm_film_percent": 32, "width_of_hyperbolic_range_eV": 0.0, "absorption_of_a_small_sphere_in_water_um2_per_um3": {"400 to 700 nm": 14, "700 to 1350 nm": 4.4}, "mean_interband_ε2_from_800_to_2500_nm": 18}, "ground_state": {"method": "r²SCAN", "program": "dft", "energy_above_hull_meV_per_atom": 4, "magnetic_order": "none"}, "notes_on_the_results": {"notes": ["In this method it is a semimetal, whose few free carriers depend on how the Fermi level is smeared. Their plasma energy comes out about 1.3 eV (1.5 along a, 1.0 along b and 1.3 along c), which is too rough to count as a value, and the plasmon gets none either.", "Up to 8 eV, the mean ε₂ of the transitions between bands has a local peak of 20 at 1.6 eV. It is already over 1 at 0.3 eV, the lowest energy that is looked at, so no onset is given.", "At 633 nm, by axis, ε is −0.77 + 22i along a, 9.6 + 6.9i along b and 0.01 + 23i along c. Depending on the polarisation, it reflects 56% along a, 32% along b and 56% along c, a contrast of 24 points.", "The absorption of a small sphere of it in water has no strong, clear peak between 0.5 and 5 eV, but rises to 81 μm² per μm³ by 5 eV. The sphere's plasmon needs ε₁ near −3.5 and a small ε₂.", "From 2.53 eV to 5.66 eV, ε₁ is negative for one polarisation and positive for another, and that is the widest of several such stretches. But to count as hyperbolic it has to be larger in size than ε₂ in both, and no such range is 0.05 eV wide. Within that stretch it comes nearest at 3.94 eV, where ε is −2.5 + 8.1i along a, 3.8 + 8.0i along b and −4.0 + 8.3i along c."]}, "run_times": {"this_property": ["r²SCAN single point with independent-particle optics (12 atoms, 189 k-points, 207 bands, k·p interpolation between the k-points): 3.7 min on 4 vCPUs (AMD EPYC)."]}}